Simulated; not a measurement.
{"formula": "Lu3TaO7", "space_group": "Pnma", "property": "spin–orbit splittings at the band edges", "method": {"name": "r²SCAN with spin–orbit coupling", "program": "dft", "known_error": "In our tests on 11 semiconductors with no atom heavier than tellurium, r²SCAN's split-off energies were typically 5% under the measured ones (in Carrier and Wei, arXiv:cond-mat/0403409), while its gaps are usually too narrow, and its spin splittings have had only one test against measurement (Sakano et al., arXiv:1205.3005)."}, "notes": ["The bands, and so the gap, were made self-consistent with spin–orbit coupling, with no atom moved.", "The crystal has an inversion, which with time reversal keeps every level twofold, so no band's spins are split.", "r²SCAN puts lutetium's filled 4f level too high, so it may form the valence top here or mix into it, where a real crystal's doesn't.", "The remaining notes are on the crystal's structure and ground state.", "In a wide-gap oxide of Ti, V, Nb, Ta, Mo or W, the gap in r²SCAN is typically 0 to 15% below the measured edge of absorption, by our tests.", "With spin–orbit coupling a gap in r²SCAN is usually too narrow, so it needn't be nearer the real one than the gap without."], "caution": "The crystal's structure or ground state is in some doubt; see the notes after the results.", "values": {"r²SCAN_gap_without_the_coupling_eV": 3.93, "r²SCAN_gap_with_the_coupling_eV": 3.81, "valence_top_at": "Γ", "conduction_bottom_at": "Γ", "valence_spin_splitting_meV": 0, "valence_spin_splitting_coefficient_α_eV_Å": 0, "conduction_spin_splitting_meV": 0, "conduction_spin_splitting_coefficient_α_eV_Å": 0}, "structure": {"cell": {"a": 7.274, "b": 10.344, "c": 7.428}, "sites": [["Lu", "4c", 0.0177, 0.25, 0.2015], ["Lu", "8d", 0.2483, 0.021, 0.5322], ["Ta", "4c", 0.0024, 0.25, 0.7496], ["O", "4c", 0.2489, 0.25, 0.6552], ["O", "8d", 0.0401, 0.1239, 0.9558], ["O", "8d", 0.0433, 0.6082, 0.4098], ["O", "8d", 0.2405, 0.6158, 0.7681]], "relaxed_in": "r²SCAN", "starting_structure": "a calculated one from the Materials Project"}, "ground_state": {"method": "r²SCAN", "program": "dft", "energy_above_hull_meV_per_atom": 31, "magnetic_order": "none"}, "notes_on_the_results": {"notes": ["Without the coupling, neither edge is a threefold level that lies clear of the other bands, so no split-off energy is given.", "The remaining notes are on the crystal's structure and ground state.", "Another structure of this formula, one built by analogy with a form of Er₃TaO₇, in space group P-1, lies 22 meV per atom below the crystal.", "The ground state's band edges weren't searched for again with spin–orbit coupling, so its gap with that may be too wide."]}, "run_times": {"this_property": ["r²SCAN+SOC single point with band energies (44 atoms, 24 k-points, with a search for the band edges over many further k-points): 66 s on 16 vCPUs (Intel Xeon)."]}}